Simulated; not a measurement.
{"formula": "AgAuSe", "space_group": "C2/m", "property": "Mössbauer parameters", "of": {"nucleus": "197Au"}, "method": {"name": "r²SCAN", "program": "dft", "known_error": "Those of linear gold(I) were 11 to 38% too small, and those of square-planar gold(III) up to 1.9 mm/s off, most of all where the measured one is near zero."}, "notes": ["Spin–orbit coupling is left out, which can move the gradients at and beside Au. In our tests it moved some heavy elements' by next to nothing, and Bi's in Bi₂Se₃ by over half.", "The remaining notes are on the crystal's structure and ground state.", "r²SCAN puts Cu's and Ag's filled d levels too high, so such a compound's gap is typically 0.6 to 1.1 eV too narrow, and can close."], "caution": "The crystal's structure or ground state is in some doubt; see the notes after the results.", "structure": {"cell": {"a": 7.725, "b": 6.711, "c": 5.434, "beta": 101.01}, "sites": [["Ag", "4i", 0.0539, 0, 0.2668], ["Au", "4e", 0.25, 0.25, 0], ["Se", "4i", 0.3005, 0, 0.6901]], "relaxed_in": "r²SCAN", "starting_structure": "a calculated one from the Alexandria database"}, "values": {"sites": {"Au": {"isomer_shift_mm_per_s": null, "quadrupole_splitting_mm_per_s": -3.81, "Vzz_1e21_V_per_m2": -35.7, "asymmetry": 0.19, "Vzz_axis": "towards a neighbouring Se"}}}, "ground_state": {"method": "r²SCAN", "program": "dft", "energy_above_hull_meV_per_atom": 7, "magnetic_order": "none"}, "notes_on_the_results": {"notes": ["The parameters are for atoms at rest. Velocities are for the γ ray of 77.3 keV. The splitting has the sign of eQVzz, for the ground level's tabulated quadrupole moment Q of +547 mb (Stone, IAEA, INDC(NDS)-0833, 2021).", "At Au the isomer shift comes out as +1.87 mm/s.", "By Löwdin's projections in the DFT code, Au's d orbitals hold 9.69 electrons, and dxy + dx²−y² − (dxz + dyz)/2 − dz² is +0.21, with z along the axis of Vzz. These counts move charge from anions to cations, so they compare only between sites with like neighbours, and to about 0.03 electron. A positive imbalance makes Vzz more positive, but uneven p orbitals, which aren't counted, often outweigh it.", "The isomer shift is against a source in Pt, from the density at the nucleus by a straight line that is fitted to the measured shifts of 12 sites. It misses those by nearly a fifth of their range, so the shift isn't given as a value.", "The remaining notes are on the crystal's structure and ground state.", "Learned potentials relaxed some other structures of this formula and put them higher, and DFT didn't calculate them, so one may still be lower."]}, "run_times": {"this_property": ["r²SCAN single point with electric field gradients (6 atoms, 2,808 k-points): 38 s on 16 vCPUs (Intel Xeon).", "r²SCAN single point with electric field gradients on a coarser k-mesh as a check (6 atoms, 1,521 k-points): 62 s on 4 vCPUs (Intel Xeon).", "r²SCAN single point (6 atoms, 700 k-points): 42 s on 4 vCPUs (AMD EPYC).", "Together these used 17 vCPU-minutes."]}}